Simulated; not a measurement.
{"formula": "LuTa3O9", "space_group": "P2_1/m", "property": "infrared spectrum", "method": {"name": "r²SCAN, from the harmonic vibrations at Γ and the Born charges", "program": "dft", "known_error": "In our tests of r²SCAN on 200 measured infrared and Raman lines of 41 crystals, half of the frequencies were within 1.6% and nine in ten within 7%, soft ones worst, but no intensity was compared with a measurement."}, "notes": ["By symmetry, the optical modes are 20Ag + 16Bg, seen in Raman spectra alone; and 18Au + 21Bu, seen in infrared spectra alone.", "Only a few kinds of bond are examined in naming a mode's motion, so it may also stretch others.", "The lines are at their harmonic, transverse frequencies, and a negative one is imaginary. Stability away from Γ wasn't calculated. Intensities are areas, averaged over directions and for a mole of the formula as it's written. A relative one has the largest as 100, and is null where symmetry forbids the line. Brackets give the direction of the field that is absorbed. Only the main shares of the kinetic energy are given.", "The values leave out spin–orbit coupling.", "The remaining notes are on the crystal's structure and ground state.", "In a wide-gap oxide of Ti, V, Nb, Ta, Mo or W, the gap in r²SCAN is typically 0 to 15% below the measured edge of absorption, by our tests."], "caution": "Some of these results are doubtful; see the notes after them.", "values": {"infrared_active_lines": 39, "strongest_line_cm-1": null, "as_calculated_for_the_unstable_structure": {"strongest_line_cm-1": 130, "its_intensity_km_per_mol": 2213, "total_intensity_km_per_mol": 20949, "highest_polar_longitudinal_frequency_cm-1": 945, "lines": [{"frequency_cm-1": -28, "symmetry": "Au (∥ b)", "relative_intensity": 18, "raman_active": false, "kinetic_energy": "Ta 93%"}, {"frequency_cm-1": 63, "symmetry": "Au (∥ b)", "relative_intensity": 0, "raman_active": false, "kinetic_energy": "Ta 91%"}, {"frequency_cm-1": 74, "symmetry": "Bg", "relative_intensity": null, "raman_active": true, "kinetic_energy": "Ta 96%"}, {"frequency_cm-1": 87, "symmetry": "Au (∥ b)", "relative_intensity": 0, "raman_active": false, "kinetic_energy": "Ta 89%"}, {"frequency_cm-1": 92, "symmetry": "Ag", "relative_intensity": null, "raman_active": true, "kinetic_energy": "Lu 87%"}, {"frequency_cm-1": 106, "symmetry": "Au (∥ b)", "relative_intensity": 3, "raman_active": false, "kinetic_energy": "Lu 61%, Ta 37%"}, {"frequency_cm-1": 110, "symmetry": "Bu (⊥ b)", "relative_intensity": 0, "raman_active": false, "kinetic_energy": "Lu 67%, Ta 30%"}, {"frequency_cm-1": 118, "symmetry": "Bg", "relative_intensity": null, "raman_active": true, "kinetic_energy": "Lu 65%, Ta 30%"}, {"frequency_cm-1": 121, "symmetry": "Ag", "relative_intensity": null, "raman_active": true, "kinetic_energy": "Lu 70%, Ta 25%"}, {"frequency_cm-1": 130, "symmetry": "Au (∥ b)", "relative_intensity": 100, "raman_active": false, "kinetic_energy": "O 51%, Ta 38%"}, {"frequency_cm-1": 131, "symmetry": "Bu (⊥ b)", "relative_intensity": 8, "raman_active": false, "kinetic_energy": "Lu 41%, Ta 36%, O 22%"}, {"frequency_cm-1": 147, "symmetry": "Ag", "relative_intensity": null, "raman_active": true, "kinetic_energy": "Ta 59%, Lu 27%"}, {"frequency_cm-1": 149, "symmetry": "Bg", "relative_intensity": null, "raman_active": true, "kinetic_energy": "Ta 77%, Lu 18%"}, {"frequency_cm-1": 151, "symmetry": "Bu (⊥ b)", "relative_intensity": 36, "raman_active": false, "kinetic_energy": "Ta 67%, O 21%"}, {"frequency_cm-1": 160, "symmetry": "Au (∥ b)", "relative_intensity": 0, "raman_active": false, "kinetic_energy": "Ta 61%, O 37%"}, {"frequency_cm-1": 162, "symmetry": "Bu (⊥ b)", "relative_intensity": 24, "raman_active": false, "kinetic_energy": "Ta 52%, O 43%"}, {"frequency_cm-1": 170, "symmetry": "Bu (⊥ b)", "relative_intensity": 33, "raman_active": false, "kinetic_energy": "Ta 40%, O 39%, Lu 20%"}, {"frequency_cm-1": 187, "symmetry": "Ag", "relative_intensity": null, "raman_active": true, "kinetic_energy": "Ta 75%, O 21%"}, {"frequency_cm-1": 196, "symmetry": "Au (∥ b)", "relative_intensity": 15, "raman_active": false, "kinetic_energy": "Ta 53%, O 45%"}, {"frequency_cm-1": 199, "symmetry": "Bg", "relative_intensity": null, "raman_active": true, "kinetic_energy": "Ta 68%, O 18%"}, {"frequency_cm-1": 204, "symmetry": "Bu (⊥ b)", "relative_intensity": 37, "raman_active": false, "kinetic_energy": "O 61%, Ta 37%"}, {"frequency_cm-1": 211, "symmetry": "Ag", "relative_intensity": null, "raman_active": true, "kinetic_energy": "Ta 47%, O 46%"}, {"frequency_cm-1": 219, "symmetry": "Bu (⊥ b)", "relative_intensity": 19, "raman_active": false, "kinetic_energy": "Ta 59%, O 37%"}, {"frequency_cm-1": 232, "symmetry": "Ag", "relative_intensity": null, "raman_active": true, "kinetic_energy": "O 70%, Ta 27%"}, {"frequency_cm-1": 234, "symmetry": "Au (∥ b)", "relative_intensity": 44, "raman_active": false, "kinetic_energy": "O 85%"}, {"frequency_cm-1": 251, "symmetry": "Bu (⊥ b)", "relative_intensity": 19, "raman_active": false, "kinetic_energy": "O 89%"}, {"frequency_cm-1": 266, "symmetry": "Bg", "relative_intensity": null, "raman_active": true, "kinetic_energy": "O 91%"}, {"frequency_cm-1": 278, "symmetry": "Ag", "relative_intensity": null, "raman_active": true, "kinetic_energy": "O 93%"}, {"frequency_cm-1": 292, "symmetry": "Ag", "relative_intensity": null, "raman_active": true, "kinetic_energy": "O 93%"}, {"frequency_cm-1": 293, "symmetry": "Bu (⊥ b)", "relative_intensity": 9, "raman_active": false, "kinetic_energy": "O 88%"}, {"frequency_cm-1": 293, "symmetry": "Bg", "relative_intensity": null, "raman_active": true, "kinetic_energy": "O 97%"}, {"frequency_cm-1": 302, "symmetry": "Au (∥ b)", "relative_intensity": 0, "raman_active": false, "kinetic_energy": "O 97%"}, {"frequency_cm-1": 315, "symmetry": "Bu (⊥ b)", "relative_intensity": 35, "raman_active": false, "kinetic_energy": "O 72%, Ta 25%"}, {"frequency_cm-1": 316, "symmetry": "Ag", "relative_intensity": null, "raman_active": true, "kinetic_energy": "O 96%"}, {"frequency_cm-1": 328, "symmetry": "Bu (⊥ b)", "relative_intensity": 23, "raman_active": false, "kinetic_energy": "O 79%, Ta 20%"}, {"frequency_cm-1": 330, "symmetry": "Au (∥ b)", "relative_intensity": 46, "raman_active": false, "kinetic_energy": "O 81%, Ta 19%", "motion": "stretches Ta–O"}, {"frequency_cm-1": 338, "symmetry": "Bg", "relative_intensity": null, "raman_active": true, "kinetic_energy": "O 98%"}, {"frequency_cm-1": 352, "symmetry": "Bu (⊥ b)", "relative_intensity": 60, "raman_active": false, "kinetic_energy": "O 80%, Ta 20%"}, {"frequency_cm-1": 362, "symmetry": "Au (∥ b)", "relative_intensity": 0, "raman_active": false, "kinetic_energy": "O 80%, Ta 20%"}, {"frequency_cm-1": 365, "symmetry": "Ag", "relative_intensity": null, "raman_active": true, "kinetic_energy": "O 90%"}, {"frequency_cm-1": 375, "symmetry": "Ag", "relative_intensity": null, "raman_active": true, "kinetic_energy": "O 91%"}, {"frequency_cm-1": 376, "symmetry": "Bg", "relative_intensity": null, "raman_active": true, "kinetic_energy": "O 94%"}, {"frequency_cm-1": 377, "symmetry": "Bu (⊥ b)", "relative_intensity": 12, "raman_active": false, "kinetic_energy": "O 96%"}, {"frequency_cm-1": 391, "symmetry": "Au (∥ b)", "relative_intensity": 1, "raman_active": false, "kinetic_energy": "O 96%", "motion": "stretches Ta–O"}, {"frequency_cm-1": 395, "symmetry": "Ag", "relative_intensity": null, "raman_active": true, "kinetic_energy": "O 97%"}, {"frequency_cm-1": 406, "symmetry": "Bu (⊥ b)", "relative_intensity": 27, "raman_active": false, "kinetic_energy": "O 95%"}, {"frequency_cm-1": 409, "symmetry": "Bu (⊥ b)", "relative_intensity": 14, "raman_active": false, "kinetic_energy": "O 85%"}, {"frequency_cm-1": 412, "symmetry": "Ag", "relative_intensity": null, "raman_active": true, "kinetic_energy": "O 96%"}, {"frequency_cm-1": 429, "symmetry": "Bg", "relative_intensity": null, "raman_active": true, "kinetic_energy": "O 96%"}, {"frequency_cm-1": 439, "symmetry": "Ag", "relative_intensity": null, "raman_active": true, "kinetic_energy": "O 98%"}, {"frequency_cm-1": 447, "symmetry": "Bg", "relative_intensity": null, "raman_active": true, "kinetic_energy": "O 99%", "motion": "stretches Ta–O"}, {"frequency_cm-1": 452, "symmetry": "Bu (⊥ b)", "relative_intensity": 26, "raman_active": false, "kinetic_energy": "O 78%, Ta 21%"}, {"frequency_cm-1": 461, "symmetry": "Au (∥ b)", "relative_intensity": 60, "raman_active": false, "kinetic_energy": "O 97%", "motion": "stretches Ta–O"}, {"frequency_cm-1": 471, "symmetry": "Ag", "relative_intensity": null, "raman_active": true, "kinetic_energy": "O 99%", "motion": "stretches Ta–O"}, {"frequency_cm-1": 480, "symmetry": "Bu (⊥ b)", "relative_intensity": 5, "raman_active": false, "kinetic_energy": "O 96%"}, {"frequency_cm-1": 490, "symmetry": "Au (∥ b)", "relative_intensity": 3, "raman_active": false, "kinetic_energy": "O 97%", "motion": "stretches Ta–O"}, {"frequency_cm-1": 490, "symmetry": "Ag", "relative_intensity": null, "raman_active": true, "kinetic_energy": "O 99%"}, {"frequency_cm-1": 493, "symmetry": "Bu (⊥ b)", "relative_intensity": 15, "raman_active": false, "kinetic_energy": "O 94%"}, {"frequency_cm-1": 511, "symmetry": "Ag", "relative_intensity": null, "raman_active": true, "kinetic_energy": "O 98%"}, {"frequency_cm-1": 551, "symmetry": "Bg", "relative_intensity": null, "raman_active": true, "kinetic_energy": "O 99%", "motion": "stretches Ta–O"}, {"frequency_cm-1": 575, "symmetry": "Bu (⊥ b)", "relative_intensity": 31, "raman_active": false, "kinetic_energy": "O 93%"}, {"frequency_cm-1": 586, "symmetry": "Au (∥ b)", "relative_intensity": 42, "raman_active": false, "kinetic_energy": "O 99%", "motion": "stretches Ta–O"}, {"frequency_cm-1": 595, "symmetry": "Au (∥ b)", "relative_intensity": 32, "raman_active": false, "kinetic_energy": "O 99%", "motion": "stretches Ta–O"}, {"frequency_cm-1": 611, "symmetry": "Bg", "relative_intensity": null, "raman_active": true, "kinetic_energy": "O 99%", "motion": "stretches Ta–O"}, {"frequency_cm-1": 617, "symmetry": "Bg", "relative_intensity": null, "raman_active": true, "kinetic_energy": "O 99%", "motion": "stretches Ta–O"}, {"frequency_cm-1": 634, "symmetry": "Bu (⊥ b)", "relative_intensity": 75, "raman_active": false, "kinetic_energy": "O 96%", "motion": "stretches Ta–O"}, {"frequency_cm-1": 651, "symmetry": "Ag", "relative_intensity": null, "raman_active": true, "kinetic_energy": "O 98%", "motion": "stretches Ta–O"}, {"frequency_cm-1": 664, "symmetry": "Ag", "relative_intensity": null, "raman_active": true, "kinetic_energy": "O 97%", "motion": "stretches Ta–O"}, {"frequency_cm-1": 680, "symmetry": "Au (∥ b)", "relative_intensity": 0, "raman_active": false, "kinetic_energy": "O 96%", "motion": "stretches Ta–O"}, {"frequency_cm-1": 705, "symmetry": "Bg", "relative_intensity": null, "raman_active": true, "kinetic_energy": "O 97%", "motion": "stretches Ta–O"}, {"frequency_cm-1": 825, "symmetry": "Bu (⊥ b)", "relative_intensity": 73, "raman_active": false, "kinetic_energy": "O 98%", "motion": "stretches Ta–O"}, {"frequency_cm-1": 863, "symmetry": "Bg", "relative_intensity": null, "raman_active": true, "kinetic_energy": "O 100%", "motion": "stretches Ta–O"}, {"frequency_cm-1": 866, "symmetry": "Au (∥ b)", "relative_intensity": 0, "raman_active": false, "kinetic_energy": "O 100%", "motion": "stretches Ta–O"}, {"frequency_cm-1": 939, "symmetry": "Ag", "relative_intensity": null, "raman_active": true, "kinetic_energy": "O 97%", "motion": "stretches Ta–O"}, {"frequency_cm-1": 960, "symmetry": "Bg", "relative_intensity": null, "raman_active": true, "kinetic_energy": "O 99%", "motion": "stretches Ta–O"}]}}, "structure": {"cell": {"a": 5.192, "b": 7.406, "c": 8.219, "beta": 92.52}, "sites": [["Lu", "2e", 0.0325, 0.25, 0.4344], ["Ta", "2a", 0, 0, 0], ["Ta", "4f", 0.4715, 0.0079, 0.6968], ["O", "2e", 0.1049, 0.25, 0.9771], ["O", "2e", 0.3269, 0.25, 0.651], ["O", "2e", 0.4158, 0.25, 0.313], ["O", "4f", 0.1443, 0.5673, 0.7829], ["O", "4f", 0.2557, 0.5461, 0.4669], ["O", "4f", 0.3292, 0.5588, 0.1187]], "relaxed_in": "r²SCAN", "starting_structure": "a calculated one from the Materials Project"}, "ground_state": {"method": "r²SCAN", "program": "dft", "energy_above_hull_meV_per_atom": 5, "magnetic_order": "none"}, "notes_on_the_results": {"notes": ["No line or strength counts as a value, since the structure is unstable.", "The Born charges, as means over directions and each element's atoms, are 4.02 for Lu, 7.13 for Ta and −2.82 for O. A line's dipole needn't follow from the mean Born charges, since their principal values run from 6.09 to 9.14 for Ta and from −6.87 to −1.09 for O.", "An imaginary frequency means that in r²SCAN the crystal would distort along that vibration. Moving the atoms along the vibration at 28i cm⁻¹ would lower the space group to P2_1.", "The remaining notes are on the crystal's structure and ground state.", "Learned potentials relaxed some other structures of this formula and put them higher, and DFT didn't calculate them, so one may still be lower."]}, "run_times": {"this_property": ["r²SCAN DFPT Γ-point phonons, permittivity and Born charges with their ground state (26 atoms, 36 k-points, further k-points of its own for the field's response): 1.8 min on 16 vCPUs (AMD EPYC).", "r²SCAN DFPT Γ-point phonons with their ground state (26 atoms, 112 k-points): 3.0 min on 16 vCPUs (AMD EPYC).", "Together these used 76 vCPU-minutes."]}}